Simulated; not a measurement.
{"formula": "Sr2TmNbO6", "space_group": "Imm2", "property": "core-level shift in X-ray photoemission", "of": {"line": "Nb 3d", "reference": "niobium, in space group 229"}, "method": {"name": "r²SCAN without spin–orbit coupling, with a core electron taken out of one atom in a supercell of 80 atoms, and the valence electrons relaxed (ΔSCF). Our own script subtracts the reference crystal's result", "program": "VASP 6.6.1, with our DFT code and pydefect 0.10.1 for a charged supercell's images", "known_error": "In our tests on 16 lines of oxides with a gap, 11 shifts were 0.4 to 1.5 eV above the measured ones, by 1.1 on average, and the others, which were Ti's and those of the narrow-gap Bi₂O₂Se, were up to 0.8 below them."}, "notes": ["The hole leaves the supercell charged. The screening part includes a correction of +0.48 eV for its periodic images, with the electrons' permittivity of 4.2 that our DFT code gives in r²SCAN.", "Counted from the valence band's top, as the known error's measurements of such crystals are too, a shift tells as much of that top as of the atom's charge. Counted from the Fermi level, as most spectra are, the line would lie higher by up to that top's real distance from the conduction band. The top is r²SCAN's, whose error differs between kinds of state, so a small shift between two crystals with unlike tops may be the functional's.", "The 4f electrons of Tm are held in the core, so the line is counted from a valence band's top that leaves out their levels, though those may be the real crystal's highest filled ones.", "A positive shift is a higher binding energy than the reference's. The initial-state part is from the level's depth in the ground state, and the screening part is positive where the hole is screened less well than in the reference. Satellites, vibrations and surfaces are left out.", "The level's depth is from the crystal's own cell, and the screening part from two runs of the supercell with the same settings, with the hole and without. There the hole's atom is a species of its own, and the others may have softer PAW files.", "The reference was calculated at its measured structure.", "The remaining notes are on the crystal's structure and ground state.", "Tm is calculated as trivalent, with its 4f electrons held in the core, so their moment and levels are left out. Its PAW file is pslibrary's, regenerated with an added f projector that was set by agreement with VASP.", "Tm's empty 4f level may really lie below the conduction band, and narrow the gap.", "The gap in r²SCAN is usually too narrow, unless a real 4f level lies inside it."], "values": {"binding_energy_from_the_valence_band_top_eV": 204.77, "binding_energy_shift_eV": 2.47, "initial_state_part_eV": 0.48, "screening_part_eV": 1.99, "counted_from": "the valence band's top", "reference_counted_from": "the Fermi level"}, "structure": {"cell": {"a": 5.847, "b": 8.267, "c": 5.883}, "sites": [["Sr", "4d", 0, 0.2506, 0], ["Tm", "2a", 0, 0, 0.4759], ["Nb", "2b", 0, 0.5, 0.4731], ["O", "4c", 0.2538, 0, 0.1974], ["O", "4c", 0.2684, 0, 0.7201], ["O", "4d", 0, 0.2611, 0.4546]], "relaxed_in": "r²SCAN", "starting_structure": "a calculated one from the Materials Project"}, "ground_state": {"method": "r²SCAN", "program": "our DFT code", "energy_above_hull_meV_per_atom": 53, "magnetic_order_without_4f_moments": "none"}, "notes_on_the_results": {"notes": ["The remaining notes are on the crystal's structure and ground state.", "The crystal's relaxation began in space group Pnn2 with 20 atoms in the primitive cell, and ended within 0.03 Å of the higher symmetry of space group Imm2.", "The crystal lies 53 meV per atom above another structure of this formula, one built by analogy with a form of Sr₂LuNbO₆, in space group P2_1/c."]}, "run_times": {"this_property": ["Our DFT code, r²SCAN DFPT permittivity and Born charges with their ground state (10 atoms, 4×4×4 k-mesh, 4×4×4 k-mesh for the field's response in a reduced basis, 8×8×8 k-mesh for the sum of the electric susceptibility): 61 s on 16 vCPUs (AMD EPYC).", "pydefect, image-charge correction: 2 s on 4 vCPUs (AMD EPYC).", "Its runs, timed or not, include those on its reference."]}}